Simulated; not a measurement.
{"formula": "Ag7PS6", "space_group": "P2_13", "property": "point defect", "of": {"defect": "Ag vacancy", "site": ["Ag", "12b", 0.016, 0.3499, 0.3226]}, "method": {"name": "r²SCAN supercell at one k-point, searched from several starting structures in PBEsol, corrected for its size, and set against HSE06's band edges", "program": "VASP 6.6.1, with our DFT code for the band edges and the permittivity, and pydefect 0.10.1 for the correction"}, "notes": ["Charges from +1 to −1 were calculated, in a supercell of 56 atoms whose images lie 10.4 Å apart. There, at one mean-value k-point, away from Γ, VASP relaxed twelve defect structures with PBEsol, and then, with r²SCAN, the best at each charge that the defect held. A relaxation stops, often at its first step in the second functional, once it is predicted to gain under 4 meV more in the first or 8 meV in the second, and that gain is counted. One that runs out of steps may have up to 50 meV left. The size correction (after Kumagai and Oba) uses a static permittivity of 15.8. Of three sites it is on the one that is lowest at a charge of −1, by 0.00 and 0.06 eV in PBEsol. Its other charges were started only there, and on another site its levels may differ.", "Only the nearest neighbours are listed, so longer bonds may be left out.", "The remaining notes are on the crystal's structure and ground state.", "r²SCAN puts Cu's and Ag's filled d levels too high, so such a compound's gap is typically 0.6 to 1.1 eV too narrow, and can close."], "structure": {"cell": {"a": 10.433}, "sites": [["Ag", "4a", 0.0983, 0.0983, 0.0983], ["Ag", "12b", 0.016, 0.3499, 0.3226], ["Ag", "12b", 0.0265, 0.762, 0.7608], ["P", "4a", 0.4982, 0.4982, 0.4982], ["S", "4a", 0.2317, 0.2317, 0.2317], ["S", "4a", 0.6132, 0.6132, 0.6132], ["S", "4a", 0.9655, 0.9655, 0.9655], ["S", "12b", 0.1065, 0.6219, 0.1153]], "relaxed_in": "r²SCAN", "starting_structure": "a calculated one from the Materials Project"}, "values": {"host_band_gap_eV": 1.97, "stable_charges": [0, -1], "transition_levels": [{"charges": "0/-1", "above_valence_band_eV": 0.12, "below_conduction_band_eV": 1.85, "kind": "shallow acceptor"}], "formation_energy_with_fermi_level_at_valence_band_top_eV": {"0": 1.04, "-1": 1.16}, "formation_energy_with_fermi_level_in_mid_gap_eV": 0.17, "growth_for_these_energies": {"favours_the_defect": "most", "chemical_potentials_from_elements_at_0_K_eV": {"Ag": -0.23}, "in_equilibrium_with": ["elemental S", "solid Ag₃PS₄ from the Materials Project"]}, "opposite_growth": {"chemical_potentials_from_elements_at_0_K_eV": {"Ag": 0.0}, "in_equilibrium_with": ["elemental Ag"], "adds_to_formation_energy_eV": 0.23}}, "ground_state": {"method": "r²SCAN", "program": "our DFT code", "energy_above_hull_meV_per_atom": 0, "magnetic_order": "none"}, "notes_on_the_results": {"notes": ["Aligned by the mean electrostatic potential, HSE06's valence-band top lies 0.50 eV below r²SCAN's, and its conduction-band bottom 0.15 eV above r²SCAN's, whose gap is 1.32 eV with the supercell's settings. Unless it is said below, a deep level stays put while those edges move, so its depth changes by that edge's shift.", "The level (0/−1) is shallow: no deeper state of its hole was found by a search that began in PBEsol, and a hydrogen-like model with a calculated band mass of 2.2 free-electron masses binds it by roughly 0.12 eV.", "At a charge of −1, one Ag atom nearby moves 2.0 Å, to lie between two empty sites, and then has 3 S at 2.43 to 2.84 Å and 1 Ag at 2.85 Å.", "With the Fermi level less than 0.81 eV below the conduction-band bottom its energy is below zero, so it would form until it had pushed the Fermi level back."], "on_the_method": {"known_error": "This sort of defect wasn't checked systematically, but donors' levels deeper than 0.1 eV were 0.4 eV from measured ones on average, and anion vacancies' 0.6 eV; formation energies were 0.5 eV off for Schottky and Frenkel pairs, nearly all in halides, and a like calculation of neutral oxygen vacancies was 0.8 eV off."}}, "run_times": {"this_property": ["Our DFT code, r²SCAN single point (56 atoms, 3×3×3 k-mesh): 22 s on 16 vCPUs (AMD EPYC).", "Our DFT code, HSE06 single point with band energies (56 atoms, 4 k-points, bands at 2 k-points): 5.5 min on 32 vCPUs (AMD EPYC).", "Our DFT code, r²SCAN single point with band energies (56 atoms, 3×3×3 k-mesh, bands at 4 k-points): 27 s on 16 vCPUs (AMD EPYC).", "Our DFT code, r²SCAN DFPT Γ-point phonons, permittivity and Born charges with their ground state (56 atoms, 3×3×3 k-mesh, further k-points of its own for the field's response): 13 min on 16 vCPUs (AMD EPYC).", "Our DFT code, r²SCAN DFPT Γ-point phonons with their ground state (56 atoms, 5×5×5 k-mesh): 32 min on 16 vCPUs (AMD EPYC).", "pydefect, finite-size charge corrections, 11 runs: 2 to 3 s each on 4 vCPUs, summing to 24 s.", "Its runs, timed or not, include those on the perfect crystal, and any on an element, but not those behind its hull of competing phases."]}}